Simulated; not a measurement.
{"material": "amorphous Hf₅₆La₂₃Al₂₁ oxide", "family": "amorphous high-κ oxides", "design": {"base": "Hf", "second": "La", "second_percent": 23, "third": "Al", "third_percent": 21, "fourth": null, "fourth_percent": 0, "nitrogen": 0}, "nominal_atomic_percent": {"Al": 7.55, "Hf": 20.14, "La": 8.27, "O": 64.03}, "method": "One cell of this glass, which learned potentials quenched from the melt and DFT then relaxed. One cell's values scatter about the glass's. Springs kept the hot anions from pairing. So fast a quench leaves more disorder than a real glass has, and the composition may really crystallise or unmix. VASP then calculated the cells in r²SCAN+rVV10 at one k-point, without spin. A learned potential proposes how the ions follow a strain or a field, and directions in which it slides are pinned. That can leave one cell's modulus a fifth too high. The moduli are Voigt's averages, an upper bound. Neighbours are counted within 1.32 times the cation's usual distance to its three nearest anions, and their means are over the cations. The mean bond length averages each kind of bond's median. The formation energy is from the elements' crystals and molecules, with no correction. The electrons' responses are plain r²SCAN's. The spectrum is of independent electrons on a finer mesh, with the empty bands raised by HSE06's shift. Tauc's line is fitted where α is 30,000 to 200,000 per cm, and no gap is given where it ends well below the cells' lowest transitions. The index is at 633 nm, from ε∞ in a finite field, with that spectrum's dispersion.", "check_against_measurements": {"summary": "Against measurements on dense films and bulk glasses of oxides and oxynitrides, this method's mean error, and its root-mean-square error in a change, were: density 1% low and 5% (45 cases); Young's modulus 18% low and 21% (29 cases); index 1% high and 3% (34 cases); dielectric constant κ 3% low and 37% (76 cases); Tauc gap 13% low and 23% (31 cases, and 1 with no value). Over amorphous materials of all sorts, they were 1% high and 2% for 50 bond lengths, and 1% high and 13% for 53 coordination numbers. No formation energy or thermal conductivity was compared.", "properties": {"density": {"bar": "met", "least_change_taken_as_resolved": "12%"}, "Young's modulus": {"bar": "missed, with an error in a change of 21% (23% among films), against a bar of 11% and 64% for predicting no change", "least_change_taken_as_resolved": "26%"}, "refractive index": {"bar": "missed, with an error in a change of 4.1% among films, against a bar of 3.5% and 19% for predicting no change", "least_change_taken_as_resolved": "7%"}, "dielectric constant κ": {"bar": "missed, with an error in a change of 37% (45% among films), against a bar of 15% and 90% for predicting no change", "least_change_taken_as_resolved": "57%"}, "Tauc gap": {"bar": "missed, with an error in a change of 23%, against a bar of 9% and 39% for predicting no change", "least_change_taken_as_resolved": "26%"}, "mean bond length": {"bar": "missed, with an error in a change of 2.7% among films, against a bar of 2% and 22% for predicting no change", "least_change_taken_as_resolved": "4%"}, "mean coordination number": {"bar": "missed, with an error in a change of 13% (15% among films), against a bar of 10% and 69% for predicting no change", "least_change_taken_as_resolved": "17%"}}}, "atoms_in_the_cell": {"Al": 7, "Hf": 20, "La": 9, "O": 64}, "density_g_per_cm3": 7.667, "youngs_modulus_gpa": 107.588, "mean_coordination": 6.139, "mean_bond_length_angstrom": 2.191, "formation_energy_ev_per_atom": -3.664, "static_dielectric_constant": 19.741, "refractive_index": 2.023, "tauc_gap_ev": 5.315, "bulk_modulus_gpa": 115.201, "shear_modulus_gpa": 40.015, "electronic_dielectric_constant": 3.983, "hse06_gap_between_levels_at_gamma_ev": 5.226, "failures": [], "structure_from_the_learned_potential": {"cubic_cell_side_angstrom": 10.947, "positions_angstrom": {"Al": [[2.634, 9.659, 10.769], [5.151, 1.14, 6.605], [4.137, 1.238, 9.643], [0.498, 3.541, 10.925], [0.735, 9.443, 8.61], [8.423, 0.429, 6.071], [2.899, 8.945, 2.563]], "Hf": [[8.391, 4.909, 1.726], [6.738, 2.746, 10.718], [9.59, 6.834, 9.748], [0.986, 1.987, 8.098], [1.228, 0.813, 1.928], [9.701, 3.314, 5.404], [0.615, 4.241, 2.844], [0.983, 5.285, 7.044], [2.556, 2.406, 5.255], [4.508, 0.568, 3.541], [0.402, 7.714, 1.808], [2.263, 6.373, 10.36], [8.182, 8.308, 1.753], [8.836, 3.092, 8.423], [9.428, 6.51, 4.293], [7.316, 5.71, 7.631], [2.81, 6.076, 3.854], [9.652, 8.119, 6.975], [5.687, 10.061, 0.872], [5.952, 6.734, 10.83]], "La": [[0.414, 10.342, 4.984], [8.046, 1.004, 2.763], [6.569, 9.572, 8.109], [6.054, 7.561, 4.371], [4.311, 4.217, 8.234], [9.77, 0.064, 10.546], [3.193, 8.045, 7.024], [4.035, 4.032, 1.548], [6.212, 3.946, 4.753]], "O": [[2.398, 1.055, 3.571], [9.625, 4.445, 3.471], [6.797, 3.648, 8.753], [5.115, 0.699, 8.283], [6.425, 4.745, 0.719], [8.064, 2.956, 1.348], [8.075, 2.56, 4.47], [1.688, 4.509, 10.094], [8.719, 9.881, 7.012], [5.786, 8.713, 10.198], [7.494, 5.673, 3.418], [9.309, 1.729, 6.877], [0.432, 2.734, 4.339], [10.728, 3.618, 7.456], [9.3, 0.128, 4.591], [10.555, 5.282, 5.585], [8.182, 4.132, 6.628], [1.44, 2.773, 1.375], [4.098, 5.996, 0.06], [5.327, 8.558, 6.542], [1.237, 9.439, 2.876], [2.214, 3.633, 6.902], [4.033, 10.653, 10.497], [0.354, 6.896, 10.907], [5.72, 5.515, 6.398], [6.114, 10.476, 3.048], [4.681, 2.824, 10.342], [10.778, 6.628, 8.034], [8.104, 1.617, 9.669], [3.983, 0.456, 5.455], [3.777, 10.319, 2.013], [8.073, 6.741, 0.28], [9.565, 6.765, 2.217], [10.327, 8.149, 5.086], [2.323, 6.271, 5.789], [2.202, 8.731, 9.33], [10.039, 9.025, 1.19], [0.686, 6.375, 3.452], [5.001, 2.418, 3.229], [8.081, 8.31, 3.693], [4.586, 2.785, 6.233], [0.395, 0.178, 8.704], [2.681, 6.168, 8.375], [10.624, 2.494, 9.784], [4.695, 5.548, 3.454], [6.07, 1.088, 0.713], [10.276, 0.873, 1.866], [2.502, 8.214, 0.962], [10.149, 8.827, 9.207], [1.357, 10.753, 0.263], [2.202, 5.497, 1.809], [0.876, 9.009, 6.936], [7.754, 10.073, 0.827], [8.126, 7.506, 8.424], [8.241, 6.841, 6.017], [3.521, 8.042, 3.889], [8.935, 5.021, 9.199], [10.406, 4.447, 1.064], [2.699, 1.933, 8.98], [5.818, 6.16, 8.948], [6.698, 0.524, 6.15], [6.077, 8.02, 1.696], [1.403, 1.153, 6.3], [2.51, 4.026, 3.928]]}}, "structure_relaxed_by_dft": {"cubic_cell_side_angstrom": 10.932, "positions_angstrom": {"Al": [[2.634, 9.636, 10.748], [5.144, 1.145, 6.618], [4.13, 1.236, 9.638], [0.496, 3.527, 10.901], [0.75, 9.434, 8.592], [8.412, 0.438, 6.063], [2.892, 8.931, 2.555]], "Hf": [[8.386, 4.905, 1.725], [6.734, 2.746, 10.705], [9.576, 6.835, 9.743], [0.982, 1.991, 8.079], [1.235, 0.795, 1.915], [9.692, 3.326, 5.399], [0.619, 4.223, 2.833], [0.981, 5.276, 7.054], [2.547, 2.403, 5.25], [4.492, 0.542, 3.575], [0.398, 7.692, 1.804], [2.254, 6.362, 10.349], [8.17, 8.298, 1.739], [8.818, 3.092, 8.406], [9.415, 6.502, 4.295], [7.303, 5.718, 7.617], [2.796, 6.065, 3.845], [9.651, 8.114, 6.969], [5.673, 10.055, 0.884], [5.932, 6.721, 10.836]], "La": [[0.407, 10.324, 4.968], [8.03, 1.01, 2.757], [6.571, 9.558, 8.106], [6.042, 7.552, 4.346], [4.303, 4.219, 8.248], [9.754, 0.064, 10.52], [3.203, 8.009, 6.998], [4.027, 4.019, 1.557], [6.197, 3.94, 4.761]], "O": [[2.384, 1.031, 3.58], [9.623, 4.45, 3.47], [6.782, 3.656, 8.74], [5.128, 0.695, 8.296], [6.42, 4.739, 0.726], [8.075, 2.948, 1.332], [8.068, 2.576, 4.449], [1.653, 4.505, 10.039], [8.712, 9.884, 7.007], [5.777, 8.705, 10.189], [7.484, 5.657, 3.421], [9.298, 1.735, 6.868], [0.446, 2.749, 4.348], [10.705, 3.621, 7.445], [9.287, 0.144, 4.581], [10.551, 5.283, 5.584], [8.17, 4.138, 6.614], [1.454, 2.76, 1.354], [4.092, 5.953, 0.041], [5.336, 8.559, 6.529], [1.226, 9.428, 2.849], [2.197, 3.616, 6.893], [4.027, 10.647, 10.505], [0.358, 6.887, 10.888], [5.701, 5.523, 6.392], [6.097, 10.441, 3.046], [4.672, 2.819, 10.341], [10.75, 6.617, 8.027], [8.086, 1.611, 9.651], [3.964, 0.455, 5.487], [3.764, 10.311, 2.02], [8.055, 6.728, 0.285], [9.548, 6.756, 2.216], [10.321, 8.139, 5.066], [2.319, 6.242, 5.777], [2.215, 8.71, 9.307], [10.021, 8.994, 1.158], [0.688, 6.348, 3.444], [4.975, 2.396, 3.26], [8.078, 8.291, 3.684], [4.578, 2.788, 6.247], [0.406, 0.18, 8.685], [2.676, 6.149, 8.357], [10.601, 2.485, 9.762], [4.691, 5.541, 3.445], [6.069, 1.097, 0.729], [10.267, 0.86, 1.861], [2.514, 8.196, 0.954], [10.147, 8.818, 9.185], [1.35, 10.726, 0.247], [2.188, 5.501, 1.784], [0.877, 8.992, 6.92], [7.74, 10.064, 0.805], [8.124, 7.512, 8.416], [8.24, 6.836, 6.019], [3.495, 8.035, 3.898], [8.923, 5.019, 9.186], [10.39, 4.436, 1.058], [2.705, 1.927, 8.956], [5.824, 6.169, 8.948], [6.689, 0.554, 6.129], [6.064, 8.011, 1.693], [1.377, 1.151, 6.283], [2.511, 4.016, 3.898]]}}, "run_times": ["melt and quench on the learned potential PET-MAD-S 1.6 (with VASP's single points, to correct its pressure), 3 runs (100 atoms): 8,750 to 9,030 s each on 4 vCPUs (AMD EPYC).", "r²SCAN+rVV10 relaxation in VASP, 6 runs (100 to 103 atoms): 333 to 3,540 s each on 16 vCPUs (AMD EPYC, Intel Xeon).", "r²SCAN response to a field in VASP, 4 runs (100 to 103 atoms): 1,592 to 2,591 s each on 16 vCPUs (AMD EPYC, Intel Xeon).", "r²SCAN+rVV10 force constants in VASP, 4 runs (100 to 103 atoms): 709 to 1,280 s each on 16 vCPUs (AMD EPYC).", "r²SCAN+rVV10 elastic constants in VASP, 6 runs (100 to 103 atoms): 1,208 to 3,280 s each on 16 vCPUs (AMD EPYC, Intel Xeon).", "HSE06 levels in VASP, 4 runs (100 to 103 atoms): 265 to 635 s each on 16 vCPUs (AMD EPYC).", "r²SCAN optical spectrum in VASP, 4 runs (100 to 103 atoms): 612 to 1,299 s each on 16 vCPUs (AMD EPYC, Intel Xeon).", "melt and quench on the learned potential PET-MAD-S 1.6, 3 runs (100 to 103 atoms): 3,696 to 5,430 s each on 4 vCPUs (Intel Xeon)."]}